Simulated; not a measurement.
{"material": "VB₂ on β-Ga₂O₃(010)", "family": "contacts to zinc oxide and gallium oxide", "design": {"semiconductor": "beta-Ga2O3", "face": "(010)", "contact": "VB2"}, "name": "VB₂ on β-Ga₂O₃(010)", "semiconductor": "beta-Ga2O3", "semiconductor_face": "(010)", "contact": "VB2", "contact_structure": "relaxed from COD 2107290", "contact_space_group": "P6/mmm", "spin": "none, so any magnetic order is left out", "terminating_element": null, "segregated_element": null, "method": "Periodic cells of alternating semiconductor and contact, each with two interfaces and its own orientation of the contact, which takes the strain. The learned potential PET-MAD chose each cell's endings and arrangement. The DFT code then relaxed all but the semiconductor's middle in r²SCAN (PAW, 480 eV). A barrier joins r²SCAN's Fermi level to the bulk's HSE06 band edges through the electrostatic potential in that middle. It and the interface energy are means of the cell's two interfaces. The interface energy is against the bulk semiconductor and the strained contact, whose strain energy is the learned potential's, at the chemical potentials given, which are in the middle of any range that is left free, and against the pure element for any added atoms. That with no reservoir has each cell at the potentials that favour it least, of those that the two crystals allow. A relaxation has settled once its forces are under 0.12 eV/Å and the next step promises under 0.03 eV, or once they are under 0.35 eV/Å and two steps have gained under 0.03 eV.", "check_against_measurements": {"summary": "This method failed its comparison with measurements on such contacts. Against published electron barriers of 28 contacts on ZnO and β-Ga₂O₃, it was 0.57 eV off (root mean square), and 0.28 eV too low on average. The difference between two contacts was 0.75 eV off, which is worse than the 0.25 eV of predicting none, as it makes barriers vary with the metal far more than measured ones do. Compounds and interface energies are unchecked. That comparison came before the search was made to favour stoichiometric faces, and a rerun of most of its cases was still worse than predicting none. The calculated gaps of ZnO and β-Ga₂O₃ are only 2.50 and 4.19 eV, against a measured 3.35 (as quoted in Allen's thesis, University of Canterbury, 2008) and 4.88 (as quoted by Mock et al., Physical Review B 96, 245205, 2017), so hole barriers are probably too low. So these values are this method's, and aren't known to be a real contact's.", "properties": {}}, "notes": ["every interface is clean and at 0 K; the search lets the outer 3 to 4 Å of each crystal mix, which for a reactive metal can take up most or all of the contact, as that may be only 11 Å thick", "the search is short and can miss the lowest arrangement, and the barriers have no image lowering or band bending", "the k-mesh is shifted to leave out the zone's centre, so states at a band's very edge aren't sampled; a negative barrier means that the Fermi level lies in the band, and its size is rough", "in choosing the cells, any more or less O than a stoichiometric face has was priced at whichever end of the semiconductor's range of chemical potentials favours it least"], "caution": "Some of these results are doubtful; see the notes after them.", "electron_barrier_eV": 0.44, "hole_barrier_eV": 3.74, "hse06_band_gap_eV": 4.19, "interface_energy_J_per_m2": 2.25, "interface_energy_with_no_reservoir_J_per_m2": 3.32, "values_are": "means over the cells", "cells_without_a_result": 0, "barrier_standard_error_eV": 0.19, "barrier_standard_error_is": "from the 0.27 eV by which such a contact's cells usually scatter", "chemical_potentials_against_the_elements_eV": {"Ga": -2.61, "O": -1.74, "V": -1.16, "B": -0.58}, "cells": [{"contact_face": "(10-10)", "contact_strains_percent": [-1.2, -2.7], "area_angstrom2": 69.1, "formula": "B80Ga60O90V48", "electron_barrier_eV": 0.33, "hole_barrier_eV": 3.86, "interface_energy_J_per_m2": 2.23, "k_mesh": [6, 2, 1], "largest_force_eV_per_angstrom": 0.094, "relaxation_settled": true, "thickest_mixed_layer_angstrom": 0.0, "contact_atoms": 128, "contact_atoms_over_3.6_angstrom_from_the_semiconductors": 92, "structure_from_the_learned_potential": {"lattice_angstrom": [[5.808, 0.0, 0.0], [2.884, 11.902, 0.0], [-1.468, -2.97, 37.907]], "species": ["V", "V", "V", "V", "V", "V", "V", "V", "B", "B", "B", "B", "B", "B", "B", "B", "B", "B", "B", "B", "B", "B", "B", "B", "V", "V", "V", "V", "V", "V", "V", "V", "O", "O", "Ga", "Ga", "O", "O", "O", "O", "Ga", "Ga", "Ga", "Ga", "O", "O", "Ga", "Ga", "O", "O", "O", "O", "O", "O", "O", "O", "O", "O", "Ga", "Ga", "Ga", "Ga", "Ga", "Ga", "Ga", "Ga", "O", "O", "O", "O", "O", "O", "Ga", "Ga", "Ga", "Ga", "O", "O", "O", "O", "O", "O", "Ga", "Ga", "Ga", "Ga", "O", "O", "O", "O", "O", "O", "Ga", "Ga", "Ga", "Ga", "O", "O", "O", "O", "O", "O", "Ga", "Ga", "Ga", "Ga", "O", "O", "O", "O", "O", "O", "Ga", "Ga", "Ga", "Ga", "O", "O", "O", "O", "O", "O", "Ga", "Ga", "Ga", "Ga", "O", "O", "O", "O", "O", "O", "Ga", "Ga", "Ga", "Ga", "O", "O", "O", "O", "O", "O", "Ga", "Ga", "Ga", "Ga", "O", "O", "O", "O", "O", "O", "Ga", "Ga", "Ga", "Ga", "O", "O", "O", "O", "O", "O", "O", "O", "O", "O", "Ga", "Ga", "O", "O", "Ga", "Ga", "Ga", "Ga", "O", "O", "O", "O", "Ga", "Ga", "O", "O", "V", "V", "V", "V", "V", "V", "V", "V", "B", "B", "B", "B", "B", "B", "B", "B", "B", "B", "B", "B", "B", "B", "B", "B", "V", "V", "V", "V", "V", "V", "V", "V", "B", "B", "B", "B", "B", "B", "B", "B", "B", "B", "B", "B", "B", "B", "B", "B", "V", "V", "V", "V", "V", "V", "V", "V", "B", "B", "B", "B", "B", "B", "B", "B", "B", "B", "B", "B", "B", "B", "B", "B", "V", "V", "V", "V", "V", "V", "V", "V", "B", "B", "B", "B", "B", "B", "B", "B", "B", "B", "B", "B", "B", "B", "B", "B"], "cartesian_positions_angstrom": [[2.899, 5.95, -15.101], [5.815, 5.944, -15.1], [5.813, 8.928, -15.059], [2.902, 2.969, -15.063], [2.896, 8.93, -15.055], [5.818, 2.967, -15.059], [5.799, 11.9, -15.033], [2.895, 11.9, -15.031], [4.355, 7.459, -14.236], [4.358, 4.436, -14.237], [7.262, 7.43, -14.211], [1.452, 4.462, -14.213], [1.456, 1.493, -14.141], [7.257, 10.403, -14.138], [4.361, 1.495, -14.131], [4.351, 10.4, -14.128], [5.798, 7.413, -13.342], [2.915, 4.484, -13.341], [2.918, 7.437, -13.333], [5.797, 4.458, -13.331], [2.911, 1.51, -13.21], [5.804, 10.388, -13.208], [2.904, 10.386, -13.207], [5.809, 1.511, -13.209], [4.358, 5.948, -12.778], [1.468, 3.076, -12.544], [7.248, 8.818, -12.541], [4.352, 11.898, -12.512], [7.246, 11.9, -12.512], [1.454, 5.95, -12.51], [4.399, 8.821, -12.439], [4.319, 3.074, -12.44], [7.231, 7.588, -10.929], [1.486, 4.303, -10.91], [3.183, 6.821, -10.759], [5.533, 5.077, -10.755], [4.339, 0.189, -10.65], [4.36, 11.705, -10.65], [4.293, 3.561, -10.642], [4.421, 8.332, -10.633], [1.33, 1.727, -10.485], [7.368, 10.166, -10.479], [2.912, 4.069, -9.153], [5.765, 7.833, -9.139], [2.697, 2.084, -9.123], [6.0, 9.817, -9.117], [4.323, 1.184, -9.108], [4.373, 10.717, -9.105], [2.937, 5.974, -9.122], [5.769, 5.93, -9.119], [2.728, 9.958, -9.04], [5.971, 1.938, -9.046], [4.289, 0.077, -7.622], [4.169, 3.942, -7.644], [4.41, 11.825, -7.621], [4.516, 7.961, -7.636], [7.132, 8.005, -7.65], [1.556, 3.895, -7.654], [2.92, 7.044, -7.62], [5.766, 4.854, -7.62], [7.334, 10.03, -7.527], [1.361, 1.872, -7.53], [4.352, 10.823, -6.066], [4.341, 1.079, -6.067], [2.987, 4.081, -6.07], [5.704, 7.82, -6.068], [2.746, 9.935, -6.068], [5.947, 1.966, -6.071], [5.937, 9.831, -6.097], [2.755, 2.07, -6.098], [2.86, 6.009, -6.103], [5.834, 5.892, -6.104], [5.802, 4.873, -4.557], [2.89, 7.029, -4.557], [7.328, 10.013, -4.557], [1.364, 1.888, -4.557], [4.192, 3.996, -4.557], [4.5, 7.906, -4.557], [1.58, 3.888, -4.557], [7.111, 8.013, -4.557], [4.309, 0.045, -4.557], [4.382, 11.857, -4.557], [4.339, 10.824, -3.038], [4.352, 1.078, -3.038], [2.982, 4.062, -3.038], [5.709, 7.839, -3.038], [2.729, 9.947, -3.038], [5.962, 1.955, -3.038], [5.926, 9.839, -3.038], [2.766, 2.062, -3.038], [2.847, 5.996, -3.038], [5.844, 5.906, -3.038], [5.802, 4.873, -1.519], [2.89, 7.029, -1.519], [7.328, 10.013, -1.519], [1.364, 1.888, -1.519], [4.192, 3.996, -1.519], [4.5, 7.906, -1.519], [1.58, 3.888, -1.519], [7.111, 8.013, -1.519], [4.309, 0.045, -1.519], [4.382, 11.857, -1.519], [4.339, 10.824, 0.0], [4.352, 1.078, 0.0], [2.982, 4.062, 0.0], [5.709, 7.839, 0.0], [2.729, 9.947, 0.0], [5.962, 1.955, 0.0], [5.926, 9.839, 0.0], [2.766, 2.062, 0.0], [2.847, 5.996, 0.0], [5.844, 5.906, 0.0], [5.802, 4.873, 1.519], [2.89, 7.029, 1.519], [7.328, 10.013, 1.519], [1.364, 1.888, 1.519], [4.192, 3.996, 1.519], [4.5, 7.906, 1.519], [1.58, 3.888, 1.519], [7.111, 8.013, 1.519], [4.309, 0.045, 1.519], [4.382, 11.857, 1.519], [4.339, 10.824, 3.038], [4.352, 1.078, 3.038], [2.982, 4.062, 3.038], [5.709, 7.839, 3.038], [2.729, 9.947, 3.038], [5.962, 1.955, 3.038], [5.926, 9.839, 3.038], [2.766, 2.062, 3.038], [2.847, 5.996, 3.038], [5.844, 5.906, 3.038], [5.802, 4.873, 4.557], [2.89, 7.029, 4.557], [7.328, 10.013, 4.557], [1.364, 1.888, 4.557], [4.192, 3.996, 4.557], [4.5, 7.906, 4.557], [1.58, 3.888, 4.557], [7.111, 8.013, 4.557], [4.309, 0.045, 4.557], [4.382, 11.857, 4.557], [4.35, 10.823, 6.067], [4.34, 1.078, 6.067], [2.986, 4.082, 6.069], [5.704, 7.822, 6.071], [2.743, 9.936, 6.072], [5.946, 1.966, 6.068], [5.936, 9.832, 6.097], [2.755, 2.069, 6.097], [2.863, 6.01, 6.104], [5.837, 5.895, 6.101], [1.359, 1.874, 7.527], [7.33, 10.028, 7.531], [5.771, 4.86, 7.618], [2.925, 7.047, 7.621], [1.559, 3.899, 7.649], [7.135, 8.004, 7.655], [4.174, 3.944, 7.636], [4.522, 7.959, 7.643], [4.288, 0.076, 7.622], [4.404, 11.826, 7.621], [5.964, 1.943, 9.039], [2.723, 9.962, 9.046], [5.755, 5.929, 9.12], [2.926, 5.972, 9.122], [4.318, 1.186, 9.105], [4.37, 10.719, 9.106], [2.691, 2.085, 9.117], [5.996, 9.821, 9.124], [2.926, 4.068, 9.14], [5.776, 7.834, 9.155], [1.322, 1.732, 10.478], [7.365, 10.177, 10.483], [4.27, 3.567, 10.629], [4.404, 8.338, 10.637], [4.327, 0.2, 10.651], [4.352, 11.71, 10.652], [5.508, 5.077, 10.753], [3.158, 6.831, 10.753], [7.203, 7.6, 10.91], [1.464, 4.322, 10.931], [4.373, 8.828, 12.44], [4.293, 3.076, 12.439], [7.237, 5.948, 12.51], [4.34, 0.0, 12.514], [4.33, 11.898, 12.515], [1.444, 3.083, 12.538], [7.224, 8.824, 12.541], [4.335, 5.954, 12.774], [5.786, 1.513, 13.206], [2.882, 10.388, 13.21], [5.78, 10.389, 13.211], [2.887, 1.51, 13.207], [2.893, 7.442, 13.332], [5.773, 4.462, 13.332], [5.776, 7.417, 13.342], [2.892, 4.488, 13.339], [4.338, 1.498, 14.129], [4.328, 10.404, 14.133], [7.234, 10.406, 14.142], [1.433, 1.494, 14.139], [7.239, 7.435, 14.212], [1.429, 4.469, 14.21], [4.332, 7.465, 14.237], [4.335, 4.441, 14.233], [5.796, 0.0, 15.032], [2.892, 0.0, 15.035], [5.794, 2.971, 15.054], [2.872, 8.934, 15.059], [5.788, 8.932, 15.064], [2.878, 2.972, 15.058], [5.791, 5.951, 15.1], [2.876, 5.957, 15.1], [4.331, 7.452, 15.952], [7.235, 7.449, 15.942], [7.231, 10.422, 15.898], [4.34, 1.482, 15.891], [4.335, 4.453, 15.947], [4.326, 10.419, 15.896], [1.436, 1.479, 15.893], [1.432, 4.456, 15.937], [5.785, 7.45, 16.812], [2.878, 7.45, 16.812], [2.875, 10.421, 16.778], [5.792, 1.48, 16.771], [5.79, 4.458, 16.804], [5.778, 10.42, 16.778], [2.889, 1.481, 16.771], [2.882, 4.458, 16.805], [7.234, 8.936, 17.665], [4.329, 8.936, 17.667], [1.44, -0.001, 17.648], [1.433, 2.97, 17.651], [7.238, 5.956, 17.676], [4.344, -0.001, 17.648], [4.339, 2.97, 17.653], [4.334, 5.956, 17.673], [5.784, 7.447, 18.533], [2.879, 7.447, 18.533], [2.874, 10.417, 18.515], [5.793, 1.482, 18.502], [5.789, 4.463, 18.52], [5.778, 10.416, 18.514], [2.889, 1.482, 18.502], [2.884, 4.463, 18.521], [7.236, 7.447, 19.404], [4.332, 7.447, 19.404], [4.327, 10.414, 19.393], [1.437, 1.482, 19.373], [1.433, 4.466, 19.384], [7.23, 10.414, 19.392], [4.342, 1.482, 19.373], [4.338, 4.466, 19.384], [2.878, 8.931, 20.259], [5.781, 8.932, 20.259], [2.892, -0.006, 20.24], [2.888, 2.974, 20.232], [2.882, 5.96, 20.253], [5.796, -0.006, 20.241], [5.791, 2.974, 20.229], [5.788, 5.96, 20.254], [7.237, 7.449, 21.135], [4.332, 7.448, 21.135], [4.326, 10.41, 21.129], [1.436, 1.48, 21.094], [1.432, 4.471, 21.1], [7.23, 10.41, 21.129], [4.344, 1.479, 21.094], [4.339, 4.471, 21.1], [2.882, 7.447, 22.015], [5.786, 7.449, 22.013], [5.779, 10.411, 22.011], [2.891, 1.476, 21.954], [2.886, 4.476, 21.956], [2.875, 10.408, 22.008], [5.794, 1.48, 21.964], [5.79, 4.472, 21.968]]}, "structure_relaxed_in_r2scan": {"lattice_angstrom": [[5.808, 0.0, 0.0], [2.884, 11.902, 0.0], [-1.462, -2.968, 37.899]], "species": ["V", "V", "V", "V", "V", "V", "V", "V", "B", "B", "B", "B", "B", "B", "B", "B", "B", "B", "B", "B", "B", "B", "B", "B", "V", "V", "V", "V", "V", "V", "V", "V", "O", "O", "Ga", "Ga", "O", "O", "O", "O", "Ga", "Ga", "Ga", "Ga", "O", "O", "Ga", "Ga", "O", "O", "O", "O", "O", "O", "O", "O", "O", "O", "Ga", "Ga", "Ga", "Ga", "Ga", "Ga", "Ga", "Ga", "O", "O", "O", "O", "O", "O", "Ga", "Ga", "Ga", "Ga", "O", "O", "O", "O", "O", "O", "Ga", "Ga", "Ga", "Ga", "O", "O", "O", "O", "O", "O", "Ga", "Ga", "Ga", "Ga", "O", "O", "O", "O", "O", "O", "Ga", "Ga", "Ga", "Ga", "O", "O", "O", "O", "O", "O", "Ga", "Ga", "Ga", "Ga", "O", "O", "O", "O", "O", "O", "Ga", "Ga", "Ga", "Ga", "O", "O", "O", "O", "O", "O", "Ga", "Ga", "Ga", "Ga", "O", "O", "O", "O", "O", "O", "Ga", "Ga", "Ga", "Ga", "O", "O", "O", "O", "O", "O", "Ga", "Ga", "Ga", "Ga", "O", "O", "O", "O", "O", "O", "O", "O", "O", "O", "Ga", "Ga", "O", "O", "Ga", "Ga", "Ga", "Ga", "O", "O", "O", "O", "Ga", "Ga", "O", "O", "V", "V", "V", "V", "V", "V", "V", "V", "B", "B", "B", "B", "B", "B", "B", "B", "B", "B", "B", "B", "B", "B", "B", "B", "V", "V", "V", "V", "V", "V", "V", "V", "B", "B", "B", "B", "B", "B", "B", "B", "B", "B", "B", "B", "B", "B", "B", "B", "V", "V", "V", "V", "V", "V", "V", "V", "B", "B", "B", "B", "B", "B", "B", "B", "B", "B", "B", "B", "B", "B", "B", "B", "V", "V", "V", "V", "V", "V", "V", "V", "B", "B", "B", "B", "B", "B", "B", "B", "B", "B", "B", "B", "B", "B", "B", "B"], "cartesian_positions_angstrom": [[2.895, 5.946, -15.097], [5.808, 5.945, -15.097], [5.803, 8.929, -15.045], [2.899, 2.965, -15.049], [2.893, 8.932, -15.043], [5.81, 2.962, -15.043], [5.793, 11.9, -15.035], [2.89, 11.9, -15.039], [4.347, 7.442, -14.208], [4.357, 4.452, -14.211], [7.257, 7.432, -14.202], [1.446, 4.46, -14.204], [1.449, 1.488, -14.128], [7.253, 10.407, -14.126], [4.357, 1.49, -14.132], [4.346, 10.405, -14.128], [5.792, 7.408, -13.332], [2.912, 4.484, -13.332], [2.909, 7.432, -13.306], [5.794, 4.461, -13.305], [2.902, 1.512, -13.22], [5.8, 10.382, -13.218], [2.896, 10.383, -13.213], [5.805, 1.511, -13.213], [4.351, 5.946, -12.718], [1.467, 3.079, -12.534], [7.237, 8.811, -12.527], [4.344, 11.88, -12.525], [7.242, 11.917, -12.526], [1.45, 5.945, -12.507], [4.386, 8.838, -12.426], [4.315, 3.054, -12.426], [7.215, 7.635, -10.851], [1.489, 4.265, -10.847], [3.17, 6.808, -10.728], [5.534, 5.089, -10.727], [4.335, 0.185, -10.622], [4.363, 11.718, -10.622], [4.27, 3.56, -10.63], [4.432, 8.338, -10.628], [1.314, 1.712, -10.483], [7.378, 10.192, -10.482], [2.884, 4.07, -9.192], [5.81, 7.832, -9.187], [2.681, 2.085, -9.101], [6.013, 9.818, -9.102], [4.314, 1.195, -9.107], [4.381, 10.709, -9.107], [2.913, 5.964, -9.084], [5.786, 5.938, -9.083], [2.736, 9.946, -9.032], [5.959, 1.956, -9.032], [4.29, 0.077, -7.618], [4.16, 3.946, -7.64], [4.403, 11.825, -7.617], [4.534, 7.955, -7.639], [7.14, 8.007, -7.613], [1.554, 3.895, -7.613], [2.934, 7.048, -7.609], [5.76, 4.853, -7.609], [7.338, 10.026, -7.537], [1.356, 1.876, -7.536], [4.353, 10.827, -6.076], [4.339, 1.074, -6.076], [2.983, 4.078, -6.097], [5.71, 7.824, -6.095], [2.743, 9.952, -6.055], [5.95, 1.949, -6.055], [5.94, 9.839, -6.076], [2.752, 2.062, -6.076], [2.864, 6.007, -6.087], [5.829, 5.895, -6.087], [5.802, 4.873, -4.557], [2.89, 7.029, -4.557], [7.328, 10.013, -4.557], [1.364, 1.888, -4.557], [4.192, 3.996, -4.557], [4.5, 7.906, -4.557], [1.58, 3.888, -4.557], [7.111, 8.013, -4.557], [4.309, 0.045, -4.557], [4.382, 11.857, -4.557], [4.339, 10.824, -3.038], [4.352, 1.078, -3.038], [2.982, 4.062, -3.038], [5.709, 7.839, -3.038], [2.729, 9.947, -3.038], [5.962, 1.955, -3.038], [5.926, 9.839, -3.038], [2.766, 2.062, -3.038], [2.847, 5.996, -3.038], [5.844, 5.906, -3.038], [5.802, 4.873, -1.519], [2.89, 7.029, -1.519], [7.328, 10.013, -1.519], [1.364, 1.888, -1.519], [4.192, 3.996, -1.519], [4.5, 7.906, -1.519], [1.58, 3.888, -1.519], [7.111, 8.013, -1.519], [4.309, 0.045, -1.519], [4.382, 11.857, -1.519], [4.339, 10.824, 0.0], [4.352, 1.078, 0.0], [2.982, 4.062, 0.0], [5.709, 7.839, 0.0], [2.729, 9.947, 0.0], [5.962, 1.955, 0.0], [5.926, 9.839, 0.0], [2.766, 2.062, 0.0], [2.847, 5.996, 0.0], [5.844, 5.906, 0.0], [5.802, 4.873, 1.519], [2.89, 7.029, 1.519], [7.328, 10.013, 1.519], [1.364, 1.888, 1.519], [4.192, 3.996, 1.519], [4.5, 7.906, 1.519], [1.58, 3.888, 1.519], [7.111, 8.013, 1.519], [4.309, 0.045, 1.519], [4.382, 11.857, 1.519], [4.339, 10.824, 3.038], [4.352, 1.078, 3.038], [2.982, 4.062, 3.038], [5.709, 7.839, 3.038], [2.729, 9.947, 3.038], [5.962, 1.955, 3.038], [5.926, 9.839, 3.038], [2.766, 2.062, 3.038], [2.847, 5.996, 3.038], [5.844, 5.906, 3.038], [5.802, 4.873, 4.557], [2.89, 7.029, 4.557], [7.328, 10.013, 4.557], [1.364, 1.888, 4.557], [4.192, 3.996, 4.557], [4.5, 7.906, 4.557], [1.58, 3.888, 4.557], [7.111, 8.013, 4.557], [4.309, 0.045, 4.557], [4.382, 11.857, 4.557], [4.351, 10.827, 6.076], [4.338, 1.074, 6.076], [2.982, 4.078, 6.095], [5.708, 7.824, 6.097], [2.74, 9.953, 6.057], [5.949, 1.948, 6.056], [5.938, 9.839, 6.076], [2.751, 2.062, 6.076], [2.862, 6.007, 6.087], [5.828, 5.894, 6.087], [1.353, 1.876, 7.537], [7.334, 10.025, 7.537], [5.757, 4.854, 7.61], [2.931, 7.048, 7.61], [1.55, 3.895, 7.613], [7.137, 8.006, 7.614], [4.157, 3.946, 7.639], [4.53, 7.955, 7.64], [4.29, 0.076, 7.617], [4.397, 11.824, 7.618], [5.954, 1.955, 9.033], [2.731, 9.946, 9.032], [5.777, 5.937, 9.085], [2.904, 5.963, 9.085], [4.31, 1.192, 9.108], [4.376, 10.707, 9.108], [2.678, 2.083, 9.103], [6.008, 9.817, 9.103], [2.881, 4.069, 9.188], [5.806, 7.832, 9.193], [1.312, 1.709, 10.483], [7.375, 10.189, 10.485], [4.257, 3.563, 10.63], [4.419, 8.342, 10.631], [4.326, 0.183, 10.624], [4.354, 11.716, 10.624], [5.519, 5.094, 10.73], [3.155, 6.812, 10.729], [7.2, 7.637, 10.848], [1.474, 4.267, 10.853], [4.374, 8.846, 12.428], [4.302, 3.062, 12.428], [7.239, 5.954, 12.508], [4.344, 0.02, 12.527], [4.33, 11.884, 12.528], [1.452, 3.089, 12.529], [7.221, 8.821, 12.535], [4.337, 5.954, 12.72], [5.792, 1.517, 13.215], [2.883, 10.39, 13.215], [5.786, 10.388, 13.222], [2.888, 1.518, 13.22], [2.894, 7.439, 13.307], [5.779, 4.468, 13.308], [5.776, 7.416, 13.334], [2.897, 4.492, 13.334], [4.342, 1.495, 14.13], [4.332, 10.41, 14.134], [7.24, 10.412, 14.13], [1.435, 1.493, 14.128], [7.242, 7.44, 14.206], [1.431, 4.468, 14.204], [4.331, 7.448, 14.212], [4.342, 4.458, 14.21], [5.798, -0.0, 15.041], [2.895, 0.0, 15.037], [5.795, 2.968, 15.045], [2.878, 8.938, 15.045], [5.789, 8.935, 15.051], [2.885, 2.971, 15.047], [5.793, 5.954, 15.099], [2.88, 5.955, 15.099], [4.333, 7.456, 15.934], [7.239, 7.447, 15.927], [7.235, 10.419, 15.887], [4.343, 1.485, 15.885], [4.34, 4.454, 15.931], [4.33, 10.42, 15.889], [1.439, 1.484, 15.884], [1.434, 4.463, 15.923], [5.788, 7.451, 16.805], [2.88, 7.452, 16.804], [2.879, 10.421, 16.778], [5.794, 1.48, 16.77], [5.792, 4.46, 16.799], [5.781, 10.42, 16.775], [2.892, 1.482, 16.769], [2.884, 4.46, 16.798], [7.236, 8.938, 17.657], [4.333, 8.936, 17.668], [1.445, -0.002, 17.643], [1.436, 2.969, 17.641], [7.242, 5.957, 17.674], [4.345, -0.001, 17.643], [4.342, 2.972, 17.649], [4.335, 5.958, 17.669], [5.787, 7.448, 18.526], [2.882, 7.448, 18.525], [2.877, 10.419, 18.509], [5.795, 1.484, 18.498], [5.792, 4.464, 18.514], [5.78, 10.416, 18.508], [2.892, 1.485, 18.497], [2.886, 4.464, 18.515], [7.239, 7.448, 19.403], [4.334, 7.447, 19.404], [4.329, 10.417, 19.393], [1.438, 1.484, 19.374], [1.434, 4.468, 19.387], [7.232, 10.415, 19.392], [4.344, 1.483, 19.376], [4.34, 4.468, 19.386], [2.881, 8.933, 20.258], [5.781, 8.934, 20.258], [2.893, -0.004, 20.233], [2.891, 2.974, 20.232], [2.884, 5.96, 20.252], [5.798, -0.006, 20.244], [5.792, 2.974, 20.227], [5.79, 5.963, 20.26], [7.239, 7.452, 21.13], [4.333, 7.45, 21.132], [4.329, 10.414, 21.126], [1.437, 1.481, 21.096], [1.433, 4.472, 21.102], [7.23, 10.413, 21.123], [4.345, 1.48, 21.096], [4.342, 4.472, 21.103], [2.883, 7.447, 22.016], [5.786, 7.448, 22.017], [5.78, 10.414, 22.012], [2.892, 1.476, 21.966], [2.886, 4.478, 21.97], [2.875, 10.415, 22.013], [5.795, 1.485, 21.974], [5.792, 4.469, 21.978]]}}, {"contact_face": "(10-10)", "contact_strains_percent": [-0.3, -3.6], "area_angstrom2": 69.1, "formula": "B80Ga64O96V48", "electron_barrier_eV": 0.55, "hole_barrier_eV": 3.63, "interface_energy_J_per_m2": 2.26, "k_mesh": [6, 2, 1], "largest_force_eV_per_angstrom": 0.039, "relaxation_settled": true, "thickest_mixed_layer_angstrom": 0.0, "contact_atoms": 128, "contact_atoms_over_3.6_angstrom_from_the_semiconductors": 96, "structure_from_the_learned_potential": {"lattice_angstrom": [[5.808, 0.0, 0.0], [2.884, 11.902, 0.0], [-1.487, 1.494, 39.43]], "species": ["V", "V", "V", "V", "V", "V", "V", "V", "B", "B", "B", "B", "B", "B", "B", "B", "B", "B", "B", "B", "B", "B", "B", "B", "V", "V", "V", "V", "V", "V", "V", "V", "O", "O", "Ga", "Ga", "O", "O", "O", "O", "Ga", "Ga", "Ga", "O", "O", "O", "O", "Ga", "Ga", "Ga", "O", "O", "O", "O", "O", "O", "Ga", "Ga", "O", "O", "Ga", "Ga", "O", "O", "O", "O", "O", "O", "Ga", "Ga", "Ga", "Ga", "Ga", "Ga", "Ga", "Ga", "O", "O", "O", "O", "O", "O", "Ga", "Ga", "Ga", "Ga", "O", "O", "O", "O", "O", "O", "Ga", "Ga", "Ga", "Ga", "O", "O", "O", "O", "O", "O", "Ga", "Ga", "Ga", "Ga", "O", "O", "O", "O", "O", "O", "Ga", "Ga", "Ga", "Ga", "O", "O", "O", "O", "O", "O", "Ga", "Ga", "Ga", "Ga", "O", "O", "O", "O", "O", "O", "Ga", "Ga", "Ga", "Ga", "O", "O", "O", "O", "O", "O", "Ga", "Ga", "Ga", "Ga", "O", "O", "O", "O", "O", "O", "Ga", "Ga", "Ga", "Ga", "O", "O", "O", "O", "O", "O", "Ga", "Ga", "Ga", "Ga", "O", "O", "O", "O", "O", "O", "O", "O", "O", "O", "Ga", "Ga", "O", "O", "Ga", "Ga", "Ga", "Ga", "O", "O", "O", "O", "Ga", "Ga", "O", "O", "V", "V", "V", "V", "V", "V", "V", "V", "B", "B", "B", "B", "B", "B", "B", "B", "B", "B", "B", "B", "B", "B", "B", "B", "V", "V", "V", "V", "V", "V", "V", "V", "B", "B", "B", "B", "B", "B", "B", "B", "B", "B", "B", "B", "B", "B", "B", "B", "V", "V", "V", "V", "V", "V", "V", "V", "B", "B", "B", "B", "B", "B", "B", "B", "B", "B", "B", "B", "B", "B", "B", "B", "V", "V", "V", "V", "V", "V", "V", "V", "B", "B", "B", "B", "B", "B", "B", "B", "B", "B", "B", "B", "B", "B", "B", "B"], "cartesian_positions_angstrom": [[2.922, 1.494, -16.622], [5.824, 1.489, -16.621], [5.808, 10.397, -16.622], [2.905, 10.402, -16.62], [5.82, 4.466, -16.569], [2.908, 7.428, -16.569], [2.917, 4.462, -16.568], [5.811, 7.431, -16.568], [4.384, 11.891, -15.763], [4.344, -0.001, -15.763], [1.468, 2.977, -15.694], [7.26, 8.917, -15.695], [1.461, 5.947, -15.674], [4.376, 2.98, -15.684], [4.354, 8.913, -15.683], [4.364, 5.946, -15.669], [1.45, 1.461, -14.875], [7.278, 10.43, -14.871], [4.393, 1.473, -14.866], [4.34, 10.418, -14.86], [4.381, 4.444, -14.751], [7.269, 7.45, -14.751], [1.46, 4.441, -14.752], [4.347, 7.447, -14.751], [2.904, 11.896, -14.283], [5.814, 9.038, -14.066], [2.916, 2.848, -14.064], [5.821, 5.932, -14.03], [2.905, 5.958, -14.03], [2.923, -0.002, -14.035], [5.854, 2.868, -13.962], [2.875, 9.024, -13.958], [2.884, 1.632, -12.448], [5.848, 10.248, -12.412], [4.638, 0.868, -12.274], [4.093, 11.025, -12.269], [5.828, 5.75, -12.174], [2.88, 6.141, -12.172], [2.844, 9.51, -12.168], [5.883, 2.377, -12.158], [5.684, 7.679, -12.008], [3.02, 4.21, -12.003], [7.247, 10.019, -10.68], [7.047, 8.032, -10.648], [4.402, 0.023, -10.64], [1.654, 3.867, -10.641], [4.309, 11.883, -10.636], [2.865, 7.136, -10.629], [1.422, 1.884, -10.66], [5.834, 4.764, -10.625], [4.516, 7.88, -10.566], [4.186, 4.012, -10.559], [5.897, 9.844, -9.179], [2.788, 2.054, -9.174], [2.704, 9.889, -9.177], [5.978, 2.013, -9.164], [4.384, 1.095, -9.138], [4.299, 10.802, -9.138], [2.829, 6.029, -9.145], [5.872, 5.871, -9.143], [2.989, 4.082, -9.037], [5.706, 7.818, -9.04], [4.369, 11.843, -7.625], [4.323, 0.056, -7.624], [7.101, 8.018, -7.619], [1.592, 3.882, -7.616], [4.203, 3.99, -7.575], [4.489, 7.911, -7.578], [2.879, 7.033, -7.592], [5.813, 4.867, -7.59], [7.326, 10.028, -7.608], [1.364, 1.872, -7.602], [4.336, 10.826, -6.074], [4.354, 1.074, -6.074], [2.984, 4.061, -6.042], [5.707, 7.842, -6.043], [2.727, 9.939, -6.102], [5.962, 1.963, -6.1], [5.924, 9.843, -6.112], [2.766, 2.058, -6.11], [2.841, 5.995, -6.087], [5.856, 5.908, -6.087], [5.802, 4.873, -4.557], [2.89, 7.029, -4.557], [7.328, 10.013, -4.557], [1.364, 1.888, -4.557], [4.192, 3.996, -4.557], [4.5, 7.906, -4.557], [1.58, 3.888, -4.557], [7.111, 8.013, -4.557], [4.309, 0.045, -4.557], [4.382, 11.857, -4.557], [4.339, 10.824, -3.038], [4.352, 1.078, -3.038], [2.982, 4.062, -3.038], [5.709, 7.839, -3.038], [2.729, 9.947, -3.038], [5.962, 1.955, -3.038], [5.926, 9.839, -3.038], [2.766, 2.062, -3.038], [2.847, 5.996, -3.038], [5.844, 5.906, -3.038], [5.802, 4.873, -1.519], [2.89, 7.029, -1.519], [7.328, 10.013, -1.519], [1.364, 1.888, -1.519], [4.192, 3.996, -1.519], [4.5, 7.906, -1.519], [1.58, 3.888, -1.519], [7.111, 8.013, -1.519], [4.309, 0.045, -1.519], [4.382, 11.857, -1.519], [4.339, 10.824, 0.0], [4.352, 1.078, 0.0], [2.982, 4.062, 0.0], [5.709, 7.839, 0.0], [2.729, 9.947, 0.0], [5.962, 1.955, 0.0], [5.926, 9.839, 0.0], [2.766, 2.062, 0.0], [2.847, 5.996, 0.0], [5.844, 5.906, 0.0], [5.802, 4.873, 1.519], [2.89, 7.029, 1.519], [7.328, 10.013, 1.519], [1.364, 1.888, 1.519], [4.192, 3.996, 1.519], [4.5, 7.906, 1.519], [1.58, 3.888, 1.519], [7.111, 8.013, 1.519], [4.309, 0.045, 1.519], [4.382, 11.857, 1.519], [4.339, 10.824, 3.038], [4.352, 1.078, 3.038], [2.982, 4.062, 3.038], [5.709, 7.839, 3.038], [2.729, 9.947, 3.038], [5.962, 1.955, 3.038], [5.926, 9.839, 3.038], [2.766, 2.062, 3.038], [2.847, 5.996, 3.038], [5.844, 5.906, 3.038], [5.802, 4.873, 4.557], [2.89, 7.029, 4.557], [7.328, 10.013, 4.557], [1.364, 1.888, 4.557], [4.192, 3.996, 4.557], [4.5, 7.906, 4.557], [1.58, 3.888, 4.557], [7.111, 8.013, 4.557], [4.309, 0.045, 4.557], [4.382, 11.857, 4.557], [4.35, 10.823, 6.067], [4.339, 1.079, 6.066], [2.986, 4.082, 6.069], [5.705, 7.822, 6.072], [2.744, 9.937, 6.071], [5.945, 1.966, 6.067], [5.936, 9.831, 6.096], [2.755, 2.071, 6.096], [2.862, 6.01, 6.104], [5.838, 5.895, 6.102], [1.359, 1.872, 7.528], [7.33, 10.03, 7.532], [2.926, 7.049, 7.619], [5.771, 4.858, 7.617], [1.559, 3.897, 7.648], [7.136, 8.007, 7.655], [4.175, 3.942, 7.635], [4.405, 11.825, 7.62], [4.523, 7.961, 7.644], [4.286, 0.079, 7.621], [5.968, 1.939, 9.04], [2.718, 9.97, 9.048], [5.753, 5.929, 9.118], [2.927, 5.972, 9.118], [4.32, 1.187, 9.105], [4.367, 10.72, 9.107], [2.693, 2.085, 9.117], [5.994, 9.822, 9.123], [2.926, 4.068, 9.14], [5.78, 7.834, 9.157], [1.326, 1.738, 10.486], [7.36, 10.175, 10.49], [4.273, 3.572, 10.629], [4.398, 8.336, 10.636], [4.324, 0.204, 10.652], [4.354, 11.71, 10.653], [3.142, 6.831, 10.749], [5.519, 5.078, 10.75], [7.192, 7.596, 10.9], [1.47, 4.328, 10.928], [4.358, 8.826, 12.436], [4.304, 3.076, 12.437], [7.235, 5.946, 12.517], [4.336, 0.014, 12.512], [4.328, 11.887, 12.514], [7.229, 8.809, 12.541], [1.434, 3.1, 12.541], [4.332, 5.956, 12.76], [5.777, 1.502, 13.228], [5.774, 10.397, 13.229], [2.889, 1.504, 13.229], [2.885, 10.401, 13.23], [2.893, 7.431, 13.342], [5.764, 4.473, 13.343], [2.902, 4.486, 13.351], [5.764, 7.419, 13.352], [2.88, 8.937, 14.162], [5.78, 2.968, 14.161], [5.793, 0.001, 14.149], [2.889, 0.0, 14.153], [5.781, 8.933, 14.173], [2.882, 2.971, 14.172], [2.85, 5.957, 14.242], [5.812, 5.948, 14.242], [1.432, 1.484, 15.045], [7.229, 10.418, 15.048], [4.336, 1.482, 15.047], [4.324, 10.42, 15.049], [4.333, 4.457, 15.098], [4.328, 7.447, 15.1], [1.428, 4.454, 15.098], [7.233, 7.451, 15.101], [5.779, 8.935, 15.924], [2.874, 8.936, 15.922], [5.793, 0.0, 15.904], [2.888, 0.0, 15.905], [5.787, 2.968, 15.919], [2.882, 2.969, 15.921], [5.788, 5.953, 15.962], [2.874, 5.954, 15.962], [5.776, 10.418, 16.781], [2.871, 10.418, 16.78], [5.79, 1.484, 16.777], [2.885, 1.484, 16.778], [5.786, 4.457, 16.805], [2.881, 4.458, 16.806], [5.781, 7.448, 16.809], [2.876, 7.449, 16.808], [1.437, 0.0, 17.645], [4.341, -0.001, 17.645], [4.336, 2.973, 17.66], [1.432, 2.973, 17.658], [4.331, 5.954, 17.678], [7.235, 5.955, 17.677], [4.326, 8.932, 17.665], [7.23, 8.932, 17.664], [5.775, 10.414, 18.515], [2.871, 10.414, 18.515], [5.79, 1.486, 18.509], [2.887, 1.486, 18.509], [5.786, 4.465, 18.528], [2.882, 4.465, 18.529], [5.78, 7.444, 18.535], [2.877, 7.444, 18.535], [2.889, -0.002, 19.373], [5.793, -0.003, 19.373], [5.788, 2.976, 19.378], [2.884, 2.976, 19.379], [5.783, 5.955, 19.398], [2.88, 5.955, 19.399], [5.778, 8.929, 19.393], [2.874, 8.929, 19.394], [1.435, 1.487, 20.229], [4.339, 1.487, 20.229], [4.335, 4.468, 20.246], [1.43, 4.469, 20.247], [4.329, 7.443, 20.262], [7.233, 7.441, 20.262], [4.324, 10.412, 20.242], [7.228, 10.412, 20.242], [2.889, -0.007, 21.099], [5.794, -0.008, 21.1], [5.79, 2.982, 21.102], [2.884, 2.984, 21.102], [5.784, 5.957, 21.13], [2.88, 5.957, 21.131], [5.777, 8.925, 21.128], [2.874, 8.925, 21.129], [2.882, 1.488, 21.945], [5.798, 1.487, 21.945], [5.788, 4.472, 21.986], [2.883, 4.473, 21.987], [5.781, 7.441, 22.003], [2.877, 7.441, 22.004], [5.774, 10.407, 21.984], [2.872, 10.407, 21.986]]}, "structure_relaxed_in_r2scan": {"lattice_angstrom": [[5.808, 0.0, 0.0], [2.884, 11.902, 0.0], [-1.476, 1.49, 39.463]], "species": ["V", "V", "V", "V", "V", "V", "V", "V", "B", "B", "B", "B", "B", "B", "B", "B", "B", "B", "B", "B", "B", "B", "B", "B", "V", "V", "V", "V", "V", "V", "V", "V", "O", "O", "Ga", "Ga", "O", "O", "O", "O", "Ga", "Ga", "Ga", "O", "O", "O", "O", "Ga", "Ga", "Ga", "O", "O", "O", "O", "O", "O", "Ga", "Ga", "O", "O", "Ga", "Ga", "O", "O", "O", "O", "O", "O", "Ga", "Ga", "Ga", "Ga", "Ga", "Ga", "Ga", "Ga", "O", "O", "O", "O", "O", "O", "Ga", "Ga", "Ga", "Ga", "O", "O", "O", "O", "O", "O", "Ga", "Ga", "Ga", "Ga", "O", "O", "O", "O", "O", "O", "Ga", "Ga", "Ga", "Ga", "O", "O", "O", "O", "O", "O", "Ga", "Ga", "Ga", "Ga", "O", "O", "O", "O", "O", "O", "Ga", "Ga", "Ga", "Ga", "O", "O", "O", "O", "O", "O", "Ga", "Ga", "Ga", "Ga", "O", "O", "O", "O", "O", "O", "Ga", "Ga", "Ga", "Ga", "O", "O", "O", "O", "O", "O", "Ga", "Ga", "Ga", "Ga", "O", "O", "O", "O", "O", "O", "Ga", "Ga", "Ga", "Ga", "O", "O", "O", "O", "O", "O", "O", "O", "O", "O", "Ga", "Ga", "O", "O", "Ga", "Ga", "Ga", "Ga", "O", "O", "O", "O", "Ga", "Ga", "O", "O", "V", "V", "V", "V", "V", "V", "V", "V", "B", "B", "B", "B", "B", "B", "B", "B", "B", "B", "B", "B", "B", "B", "B", "B", "V", "V", "V", "V", "V", "V", "V", "V", "B", "B", "B", "B", "B", "B", "B", "B", "B", "B", "B", "B", "B", "B", "B", "B", "V", "V", "V", "V", "V", "V", "V", "V", "B", "B", "B", "B", "B", "B", "B", "B", "B", "B", "B", "B", "B", "B", "B", "B", "V", "V", "V", "V", "V", "V", "V", "V", "B", "B", "B", "B", "B", "B", "B", "B", "B", "B", "B", "B", "B", "B", "B", "B"], "cartesian_positions_angstrom": [[2.913, 1.494, -16.604], [5.816, 1.487, -16.593], [5.799, 10.404, -16.606], [2.896, 10.413, -16.597], [5.812, 4.47, -16.567], [2.899, 7.43, -16.566], [2.906, 4.468, -16.554], [5.804, 7.429, -16.552], [4.365, 11.892, -15.741], [4.347, 0.006, -15.741], [1.46, 2.974, -15.692], [7.251, 8.923, -15.692], [1.452, 5.95, -15.678], [4.364, 2.978, -15.678], [4.348, 8.92, -15.678], [4.355, 5.951, -15.672], [1.434, 1.466, -14.857], [7.276, 10.432, -14.858], [4.386, 1.479, -14.832], [4.326, 10.419, -14.833], [4.373, 4.447, -14.765], [7.261, 7.457, -14.77], [1.449, 4.441, -14.771], [4.339, 7.452, -14.764], [2.894, 11.899, -14.242], [5.807, 9.03, -14.065], [2.903, 2.869, -14.063], [5.817, 5.934, -14.055], [2.894, 5.963, -14.052], [2.914, -0.0, -14.02], [5.85, 2.885, -13.942], [2.86, 9.015, -13.938], [2.862, 1.642, -12.372], [5.846, 10.255, -12.363], [4.627, 0.865, -12.24], [4.082, 11.033, -12.239], [5.827, 5.762, -12.151], [2.878, 6.138, -12.152], [2.815, 9.515, -12.139], [5.892, 2.379, -12.139], [5.661, 7.673, -12.01], [3.04, 4.225, -12.008], [7.224, 10.022, -10.717], [7.029, 8.036, -10.62], [4.388, 0.014, -10.601], [1.671, 3.866, -10.619], [4.316, 11.887, -10.6], [2.851, 7.141, -10.629], [1.472, 1.879, -10.714], [5.849, 4.762, -10.628], [4.498, 7.897, -10.549], [4.203, 4.003, -10.548], [5.894, 9.842, -9.134], [2.802, 2.058, -9.133], [2.695, 9.891, -9.162], [6.003, 2.008, -9.16], [4.405, 1.101, -9.13], [4.292, 10.798, -9.13], [2.83, 6.029, -9.135], [5.868, 5.871, -9.133], [2.997, 4.08, -9.053], [5.7, 7.821, -9.053], [4.367, 11.845, -7.61], [4.328, 0.056, -7.61], [7.096, 8.013, -7.592], [1.599, 3.888, -7.591], [4.206, 4.004, -7.565], [4.49, 7.896, -7.566], [2.877, 7.026, -7.594], [5.819, 4.874, -7.592], [7.322, 10.027, -7.626], [1.374, 1.873, -7.624], [4.333, 10.826, -6.082], [4.36, 1.075, -6.082], [2.983, 4.056, -6.061], [5.71, 7.846, -6.061], [2.721, 9.947, -6.09], [5.972, 1.955, -6.09], [5.922, 9.844, -6.082], [2.771, 2.057, -6.082], [2.842, 5.993, -6.074], [5.852, 5.909, -6.074], [5.802, 4.873, -4.557], [2.89, 7.029, -4.557], [7.328, 10.013, -4.557], [1.364, 1.888, -4.557], [4.192, 3.996, -4.557], [4.5, 7.906, -4.557], [1.58, 3.888, -4.557], [7.111, 8.013, -4.557], [4.309, 0.045, -4.557], [4.382, 11.857, -4.557], [4.339, 10.824, -3.038], [4.352, 1.078, -3.038], [2.982, 4.062, -3.038], [5.709, 7.839, -3.038], [2.729, 9.947, -3.038], [5.962, 1.955, -3.038], [5.926, 9.839, -3.038], [2.766, 2.062, -3.038], [2.847, 5.996, -3.038], [5.844, 5.906, -3.038], [5.802, 4.873, -1.519], [2.89, 7.029, -1.519], [7.328, 10.013, -1.519], [1.364, 1.888, -1.519], [4.192, 3.996, -1.519], [4.5, 7.906, -1.519], [1.58, 3.888, -1.519], [7.111, 8.013, -1.519], [4.309, 0.045, -1.519], [4.382, 11.857, -1.519], [4.339, 10.824, 0.0], [4.352, 1.078, 0.0], [2.982, 4.062, 0.0], [5.709, 7.839, 0.0], [2.729, 9.947, 0.0], [5.962, 1.955, 0.0], [5.926, 9.839, 0.0], [2.766, 2.062, 0.0], [2.847, 5.996, 0.0], [5.844, 5.906, 0.0], [5.802, 4.873, 1.519], [2.89, 7.029, 1.519], [7.328, 10.013, 1.519], [1.364, 1.888, 1.519], [4.192, 3.996, 1.519], [4.5, 7.906, 1.519], [1.58, 3.888, 1.519], [7.111, 8.013, 1.519], [4.309, 0.045, 1.519], [4.382, 11.857, 1.519], [4.339, 10.824, 3.038], [4.352, 1.078, 3.038], [2.982, 4.062, 3.038], [5.709, 7.839, 3.038], [2.729, 9.947, 3.038], [5.962, 1.955, 3.038], [5.926, 9.839, 3.038], [2.766, 2.062, 3.038], [2.847, 5.996, 3.038], [5.844, 5.906, 3.038], [5.802, 4.873, 4.557], [2.89, 7.029, 4.557], [7.328, 10.013, 4.557], [1.364, 1.888, 4.557], [4.192, 3.996, 4.557], [4.5, 7.906, 4.557], [1.58, 3.888, 4.557], [7.111, 8.013, 4.557], [4.309, 0.045, 4.557], [4.382, 11.857, 4.557], [4.352, 10.826, 6.078], [4.337, 1.076, 6.078], [2.98, 4.077, 6.098], [5.71, 7.824, 6.099], [2.741, 9.954, 6.056], [5.948, 1.949, 6.054], [5.94, 9.84, 6.074], [2.749, 2.062, 6.074], [2.862, 6.007, 6.085], [5.828, 5.895, 6.086], [1.352, 1.874, 7.54], [7.334, 10.028, 7.54], [2.937, 7.052, 7.606], [5.751, 4.85, 7.607], [1.546, 3.895, 7.612], [7.141, 8.007, 7.612], [4.153, 3.944, 7.637], [4.4, 11.824, 7.618], [4.535, 7.958, 7.638], [4.286, 0.078, 7.618], [5.952, 1.949, 9.032], [2.731, 9.954, 9.033], [5.764, 5.936, 9.079], [2.916, 5.966, 9.079], [4.306, 1.189, 9.112], [4.378, 10.712, 9.113], [2.675, 2.084, 9.101], [6.009, 9.818, 9.102], [2.874, 4.073, 9.193], [5.814, 7.83, 9.196], [1.306, 1.726, 10.493], [7.377, 10.178, 10.495], [4.261, 3.573, 10.619], [4.416, 8.336, 10.62], [4.326, 0.187, 10.634], [4.352, 11.716, 10.634], [3.148, 6.82, 10.72], [5.527, 5.085, 10.72], [7.191, 7.597, 10.844], [1.484, 4.309, 10.852], [4.368, 8.838, 12.418], [4.304, 3.065, 12.423], [7.24, 5.951, 12.5], [4.337, 0.016, 12.537], [4.335, 11.889, 12.534], [7.231, 8.821, 12.547], [1.442, 3.082, 12.545], [4.335, 5.953, 12.723], [5.781, 1.503, 13.245], [5.776, 10.395, 13.251], [2.896, 1.51, 13.251], [2.89, 10.4, 13.244], [2.903, 7.433, 13.313], [5.767, 4.471, 13.312], [2.912, 4.484, 13.337], [5.761, 7.42, 13.338], [2.881, 8.932, 14.158], [5.789, 2.973, 14.158], [5.798, -0.0, 14.152], [2.894, 0.001, 14.159], [5.786, 8.929, 14.172], [2.886, 2.976, 14.172], [2.864, 5.96, 14.221], [5.807, 5.944, 14.221], [1.439, 1.483, 15.034], [7.232, 10.423, 15.033], [4.341, 1.481, 15.047], [4.33, 10.422, 15.046], [4.337, 4.464, 15.073], [4.333, 7.439, 15.078], [1.432, 4.457, 15.084], [7.238, 7.449, 15.087], [5.783, 8.932, 15.927], [2.878, 8.931, 15.922], [5.797, -0.0, 15.908], [2.893, 0.0, 15.911], [5.792, 2.972, 15.921], [2.888, 2.972, 15.925], [5.794, 5.952, 15.952], [2.877, 5.954, 15.952], [5.782, 10.416, 16.794], [2.874, 10.416, 16.792], [5.796, 1.486, 16.791], [2.889, 1.486, 16.794], [5.791, 4.459, 16.81], [2.884, 4.459, 16.809], [5.787, 7.445, 16.813], [2.879, 7.446, 16.815], [1.442, -0.004, 17.651], [4.346, -0.002, 17.648], [4.341, 2.978, 17.674], [1.436, 2.977, 17.676], [4.335, 5.952, 17.682], [7.24, 5.952, 17.677], [4.329, 8.931, 17.676], [7.234, 8.933, 17.68], [5.781, 10.413, 18.526], [2.875, 10.413, 18.526], [5.797, 1.487, 18.523], [2.888, 1.487, 18.524], [5.788, 4.466, 18.536], [2.887, 4.466, 18.536], [5.783, 7.441, 18.543], [2.881, 7.441, 18.542], [2.894, -0.001, 19.4], [5.796, -0.001, 19.4], [5.79, 2.974, 19.406], [2.889, 2.975, 19.406], [5.789, 5.954, 19.419], [2.88, 5.953, 19.42], [5.78, 8.929, 19.417], [2.878, 8.929, 19.417], [1.437, 1.488, 20.265], [4.342, 1.489, 20.261], [4.336, 4.462, 20.269], [1.434, 4.463, 20.267], [4.331, 7.442, 20.295], [7.236, 7.445, 20.292], [4.326, 10.409, 20.263], [7.232, 10.411, 20.266], [2.89, -0.005, 21.129], [5.798, -0.006, 21.127], [5.793, 2.981, 21.133], [2.886, 2.982, 21.132], [5.788, 5.954, 21.149], [2.881, 5.954, 21.151], [5.778, 8.925, 21.149], [2.878, 8.926, 21.151], [2.883, 1.489, 21.991], [5.8, 1.486, 21.991], [5.789, 4.468, 22.017], [2.885, 4.468, 22.022], [5.784, 7.44, 22.032], [2.88, 7.44, 22.035], [5.777, 10.41, 22.016], [2.875, 10.411, 22.021]]}}], "notes_on_the_results": {"notes": ["the search could add or remove atoms at the chemical potentials given, as if from a reservoir, and the interface energy includes what that gained; had the two crystals been their only source, with pure elements left over, the same cells would give 3.32 J/m², or less if those elements reacted in turn", "the valence edge is the highest level on the k-mesh, without spin–orbit coupling, so the gap and the hole barrier may be a little over this method's converged values"]}, "run_times": ["structure search with the learned potential PET-MAD, 2 runs (278 to 288 atoms): 1,349 to 1,651 s each on 16 vCPUs (AMD EPYC).", "r²SCAN relaxation, 2 runs (278 to 288 atoms): 534 to 832 s each on 16 vCPUs (AMD EPYC, Intel Xeon).", "r²SCAN single point (278 atoms): 4,087 s on 16 vCPUs (Intel Xeon).", "r²SCAN single point (288 atoms): 279 s on 60 vCPUs (Intel Xeon)."]}